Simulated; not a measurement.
{"formula": "Bi2GeO5", "space_group": "Pnma", "property": "relaxed structure and formation energy", "method": {"name": "r²SCAN", "program": "dft", "known_error": "On oxides and halides in our tests, it missed measured formation enthalpies by 0.07 eV per atom and volumes by 1% on average. Its competing phases and elements may have used any of our builds. Put on one zero, their energies agreed within 0.13 meV per atom in nine of ten, but about one magnetic run in fifty ended in another state."}, "notes": ["The values with spin–orbit coupling rest on a further run, with no atom moved. All the others leave it out. In our tests on four compounds of Pb, formation energies lay 0.12 eV per atom below measured enthalpies on average without the coupling, and 0.03 below with it.", "The hull is built from a list of measured and predicted phases of these elements, in the same method. Most of those were relaxed by a learned potential and then loosely by DFT, which in a few left the potential's cell as it was.", "Without spin–orbit coupling, which lowers free atoms of Tl, Pb, Bi and Po, the cohesive energy is too high.", "A label such as Bi1 counts that element's sites, in the structure's order.", "The formation energy is relative to rhombohedral Bi, diamond Ge and O₂ molecules.", "A real form can lie above another if it is made at high pressure or temperature. DFT can also misrank two forms, as r²SCAN puts rutile above anatase, and hcp Co above bcc.", "With spin–orbit coupling a gap in r²SCAN is usually too narrow, so it needn't be nearer the real one than the gap without."], "caution": "Some of these results are doubtful; see the notes after them.", "values": {"formation_energy_eV_per_atom": -1.488, "energy_above_hull_meV_per_atom": 52, "cohesive_energy_eV_per_atom": 4.32, "band_gap_eV": 2.87, "gap_is_direct": false, "least_direct_gap_eV": 3.42, "density_g_per_cm3": 7.89, "volume_Å3_per_atom": 15.01, "magnetic_order": "none", "formation_energy_with_spin_orbit_eV_per_atom": -1.367, "band_gap_with_spin_orbit_eV": 2.51, "least_direct_gap_with_spin_orbit_eV": 3.08, "dimensions_of_bonding": 3, "is_polar": false, "nearest_neighbours_Å": {"Ge–O": 1.74, "Bi–O": 2.12}, "neighbours": {"Bi1": "7 O (5 at 2.12 to 2.46 and 2 at 2.76 to 3.01 Å) [1 more O at 3.54 Å]", "Bi2": "8 O (4 at 2.21 to 2.34 and 4 at 2.67 to 3.03 Å)", "Ge": "5 O (1 at 1.74, 2 at 1.79 and 2 at 1.99 Å)", "O1": "4 Bi (1 at 2.12, 1 at 2.21 and 2 at 2.67 Å, the nearest two 119° apart)", "O2, O3 and O5": "1 Ge at 1.74 to 1.79 Å and 3 Bi (2 at 2.30 to 2.46 and 1 at 2.89 to 3.03 Å)", "O4": "2 Ge at 1.99 Å (161° apart) and 2 Bi at 2.34 and 2.76 Å"}, "shortest_distances_of_other_pairs_Å": {"Bi–Ge": 3.27, "Bi–Bi": 3.74, "Ge–Ge": 3.92}, "lowest_mixture_of_other_formulas": [{"formula": "Bi4Ge3O12", "space_group": "I-43d", "share_of_atoms": 0.742, "formation_energy_eV_per_atom": -1.602, "structure_is_from": "the Materials Project"}, {"formula": "Bi12GeO20", "space_group": "I23", "share_of_atoms": 0.258, "formation_energy_eV_per_atom": -1.363, "structure_is_from": "the Materials Project"}], "energy_above_that_mixture_meV_per_atom": 52}, "measured": ["Measured on Bi2GeO5 (orthorhombic, Cmc21): optical gap 3.35 eV (powder, nanostructure, from absorption edge near 370 nm, nanosheet microflowers, UV-vis diffuse reflectance).", "Measured: volume 13.78 Å³/atom (diffraction)."], "structure": {"cell": {"a": 11.172, "b": 3.924, "c": 10.954}, "sites": [["Bi", "4c", 0.0678, 0.25, 0.2123], ["Bi", "4c", 0.1425, 0.25, 0.5448], ["Ge", "4c", 0.2124, 0.25, 0.8569], ["O", "4c", 0.0091, 0.25, 0.3963], ["O", "4c", 0.0636, 0.25, 0.8098], ["O", "4c", 0.2549, 0.25, 0.0148], ["O", "4c", 0.2611, 0.25, 0.369], ["O", "4c", 0.3199, 0.25, 0.7363]], "relaxed_in": "r²SCAN", "before_relaxation": {"source": "a calculated one from the Materials Project", "space_group": "Pnma", "cell": {"a": 11.086, "b": 3.971, "c": 11.197}, "sites": [["Bi", "4c", 0.0821, 0.25, 0.2195], ["Bi", "4c", 0.1409, 0.25, 0.5489], ["Ge", "4c", 0.2022, 0.25, 0.8643], ["O", "4c", 0.0037, 0.25, 0.3991], ["O", "4c", 0.0499, 0.25, 0.8215], ["O", "4c", 0.2468, 0.25, 0.0203], ["O", "4c", 0.2591, 0.25, 0.3722], ["O", "4c", 0.3031, 0.25, 0.7365]]}}, "notes_on_the_results": {"notes": ["DFT reaches this structure both by itself and after a learned potential has taken the relaxation's first steps. No distortion of lower symmetry was looked for, except any that an order of spins or orbitals brings, so the crystal may be unstable against one.", "Through its 7 O, Bi1 shares edges with 7 Bi and 2 Ge, and corners with 3 Ge. Through its 8 O, Bi2 shares edges with 9 Bi and 3 Ge. Through its 5 O, Ge shares edges with 5 Bi, and corners with 3 Bi and 2 Ge (Ge–O–Ge 161°).", "The strongest bonds, judged by their lengths, form a three-dimensional network, which would be layers without the Bi–O bonds of 2.67 Å or more.", "Another structure of this formula, one from the Materials Project in space group Cmc2_1, lies 44 meV per atom below the crystal. That structure has a formation energy of −1.532 eV per atom and 14.7 Å³ per atom, and is listed with 16 atoms in its primitive cell. On its own mesh of k-points, that structure's gap is 3.0 eV in r²SCAN. The Materials Project or the COD lists a sample in that space group.", "The relaxed crystal is itself among the listed phases, one from the Materials Project, and the Materials Project or the COD lists a sample in its space group.", "No moments survive from a start with parallel spins.", "The band gap is indirect, from the zone-boundary point k = (0, 0.5, 0) to Γ. The least direct gap lies at Γ. Here k is in the reciprocal axes of the conventional cell.", "Its band edges weren't searched for again with spin–orbit coupling, so its gap with that may be too wide.", "Without spin–orbit coupling, a wide gap in r²SCAN of an oxide of Bi is typically within about 10% of the measured edge of absorption."]}, "run_times": {"relaxation_and_ground_state": ["The learned potential PET-MAD, first guess at the structure, which DFT may not use (32 atoms): 19 s on 4 vCPUs (AMD EPYC).", "r²SCAN single point, 3 runs (32 atoms): from 13 s (12 k-points) to 27 s (20 k-points, spin-polarised) on 4 vCPUs (AMD EPYC), summing to 67 s.", "r²SCAN relaxation, 3 runs (32 atoms): from 14 s (12 k-points, 7 steps) to 24 s (20 k-points, 9 steps) on 16 vCPUs (AMD EPYC), summing to 53 s.", "r²SCAN single point with band energies (32 atoms, 20 k-points, bands at 59 k-points): 25 s on 16 vCPUs (AMD EPYC).", "r²SCAN single point with band energies, 3 runs (32 atoms, 20 k-points): from 18 s (bands at 5 k-points) to 22 s (bands at 7 k-points) on 4 vCPUs (AMD EPYC), summing to 60 s.", "r²SCAN+SOC single point with band energies (32 atoms, 12 k-points, bands at 11 k-points): 24 s on 16 vCPUs (AMD EPYC).", "Together these used 37 vCPU-minutes."]}}